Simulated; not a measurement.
{"film": "amorphous In–Ga–Zn oxide (In:Ga:Zn = 2:3:1)", "defect": "one H in an oxygen vacancy", "method": "Plane-wave PAW DFT in VASP 6.6.1, with the potentials In_d, Ga_d_GW, Zn, O and H, at 450 eV, in a periodic amorphous cell of about 72 metal atoms, made self-consistent at the one k-point (¼, ¼, ¼). Each run begins with a rough one in PBEsol, which in a charged cell gives a BRMIX warning, as it starts from neutral atoms. Every run is a single point at a structure that r²SCAN relaxed in our DFT code, in a cell that a learned potential had quenched. A defect's structure is a minimum from a search about one site. It needn't be the lowest there, nor its charge the stable one. The cell has one defect for about 100 O, and a uniform background cancels any charge. Its O are matched to the perfect film's by the least movement, which also names any vacant site, and a distance from the defect is from the nearest of that site and its H. r²SCAN and LAK are meta-GGAs, and HSE06 is a screened hybrid. A quadrupole coupling, as NMR sees it, is C_Q = eQV_zz/h, where V_zz is the largest principal value in size of the electric field gradient at the nucleus, with the atoms at rest and no spin. η is that tensor's asymmetry, from 0 to 1, and near 1 the sign of C_Q means little. Q is 2.85783 for ²H, −25.58 for ¹⁷O, 772 for ¹¹⁵In, 107 for ⁷¹Ga and 122 for ⁶⁷Zn, in mb (Pyykkö, Mol. Phys. 116, 1328, 2018), the last good to 8%. The cores are frozen, so their polarisation is left out. The atoms described are any H, any hydroxyl's O, the nearest metal to any H on metal and, where electrons are trapped, the nearby metal or pair of metals whose spheres gain most s electrons in r²SCAN. Beside an H, those must also match the metals that hold the electrons in our DFT code. If that leaves no O or no metal, the most changed one is added, which is that within 4 Å whose 1s level the defect moves most, up or down. In, Ga and Zn count as bonded to O within 2.65, 2.35 and 2.5 Å, and to H within 2.45, 2.2 and 2.25, and H to O within 1.3.", "film's_making": "The film is modelled by 8 cubic, periodic and stoichiometric cells of 174 atoms, with no surface and no hydrogen of their own. A learned potential cooled each from a melt, at 10 K/ps from 1,900 to 700 K, at no pressure. r²SCAN relaxed the cells to zero pressure, though a cube keeps a shear stress of about 1 GPa, and aged them: it put a vacancy (neutral, and +2) or a proton at each O, or a hydride beside each metal atom, relaxed, undid that and relaxed again, and kept any form that was over 0.04 eV lower with no O–O or metal–metal bond. A wider search can still find lower ones. A sputtered or ALD film isn't made so, and its structure may differ.", "known_errors": "Against PySCF's r²SCAN with all electrons in 11 small molecules, the gradients at In, Ga and Zn were on average 10 to 12% too small with the usual potentials, and 2 to 4% with semicore ones, which free the next s and p shells. With either they were about 4% too small at O, and 3% too large at H. In four cells of amorphous InGaZnO₄, semicore potentials raised In's by 10%, Ga's by 9% and Zn's by 4%. No value here is corrected for that. In five defects' cells with the usual potentials, a cutoff of 600 eV or four k-points moved an element's in r²SCAN by under 1% on average. No larger cell was tried, and no second code has repeated a film.", "lab_check": "Against seven measured couplings of Zn, Ga and O in crystalline oxides and hydroxides, r²SCAN's median miss was 20%, which misses our bar of 15%, LAK's 20% and HSE06's 18%. r²SCAN's were 20 to 26% too small at three Ga, 43% at the one Zn, and up to 17% too large at three O. With semicore potentials, which we tried afterwards, its median miss was 18%. We found none at In or H, or in a film.", "series": "Quadrupole couplings: single H atoms in oxygen vacancies in amorphous In–Ga–Zn oxide (In:Ga:Zn = 2:3:1)", "cell": {"name": "cell 3, site 137", "atoms_with_no_defect": "In24 Ga36 Zn12 O102", "side_Å": 12.95, "film's_density_g/cm³": 5.81}, "charge": "−1", "hydrogen_is": "H on metal", "metals_about_the_vacant_site_in_the_perfect_film": "InGaZn2", "atoms_within_4_Å_of_the_defect_or_described_below,_by_their_numbers_in_this_cell,_xyz_in_Å": "the vacant site: 0.02 -0.34 0.09; H 173: 0.00 0.00 0.00; Zn 65: 1.39 0.88 0.00; Zn 69: -1.19 1.05 0.47; Ga 36: -0.01 -2.00 1.44; O 170: -0.88 -2.32 -0.15; In 14: -0.60 -1.51 -1.97; O 123: -2.29 -0.13 1.57; O 122: 1.72 -2.33 1.08; O 117: 0.97 2.74 -0.27; O 109: 0.27 -0.93 3.03; O 97: -1.98 1.99 -1.08; O 113: 2.95 0.12 -0.61; O 128: 1.53 1.46 2.20; O 164: -0.70 0.13 -3.14; O 132: 1.51 -2.02 -2.25; O 95: -1.28 2.67 1.47; In 21: -2.86 -2.01 0.54; O 152: -2.94 -0.94 -1.43; O 104: -1.66 -2.59 2.25; Ga 30: -3.43 0.89 -1.34; In 11: 3.69 -1.30 0.87; In 8: 0.71 3.48 1.66; O 167: 2.16 0.90 -3.19; Ga 55: 3.39 0.98 2.28", "about_this_form": ["Its H is bonded as at charge +1, and metals nearby trap the two further electrons. Except in Ga-rich films with no In, such forms nearly always lie over their site's form at +1 in HSE06, even with the Fermi level at the conduction edge."], "nuclei": [{"nucleus": "²H of atom 173", "is": "an H on metal", "neighbours_(and_how_many_O_each_metal_has)": "Zn at 1.64 Å (3 O), Zn at 1.66 Å (3 O); nearest O at 2.48 and 2.77 Å", "C_Q_MHz": {"r²SCAN": -0.044, "LAK": -0.045, "HSE06": -0.045}, "η": {"r²SCAN": 0.89, "LAK": 0.87, "HSE06": 0.9}}, {"nucleus": "¹⁷O of atom 132", "is": "the most changed O within 4 Å", "neighbours_(and_how_many_O_each_metal_has)": "Ga at 1.82 Å (4 O), Ga at 1.86 Å (4 O), In at 2.19 Å (5 O)", "from_the_defect_Å": 3.24, "in_the_perfect_film": "Ga at 1.86 Å (4 O), Ga at 1.92 Å (4 O), In at 2.44 Å (6 O), In at 2.62 Å (5 O)", "moved_from_there_Å": 0.41, "in_the_perfect_film_in_r²SCAN": {"C_Q_MHz": -2.9, "η": 0.5}, "C_Q_MHz": {"r²SCAN": 4.59, "LAK": 4.29, "HSE06": 4.75}, "η": {"r²SCAN": 0.64, "LAK": 0.65, "HSE06": 0.65}}, {"nucleus": "⁶⁷Zn of atom 65", "is": "the nearest metal to an H on metal", "neighbours": "O at 1.85, 1.93 and 2.28 Å; H at 1.64 Å; nearest metal Zn at 2.63 Å", "from_the_defect_Å": 1.64, "in_the_perfect_film": "O at 1.86, 1.95, 1.98 and 2.08 Å; nearest metal Zn at 2.85 Å", "moved_from_there_Å": 0.39, "in_the_perfect_film_in_r²SCAN": {"C_Q_MHz": -23.4, "η": 0.91}, "C_Q_MHz": {"r²SCAN": 36.8, "LAK": 37.4, "HSE06": 38.0}, "η": {"r²SCAN": 0.69, "LAK": 0.67, "HSE06": 0.71}}, {"nucleus": "⁷¹Ga of atom 55", "is": "a metal with a share of the trapped electrons", "neighbours": "O at 1.86, 1.90 and 1.93 Å; nearest metal In at 2.69 Å", "from_the_defect_Å": 4.2, "in_the_perfect_film": "O at 1.80, 1.84, 1.90 and 1.92 Å; nearest metal Ga at 3.04 Å", "moved_from_there_Å": 1.62, "s_electrons_gained_in_r²SCAN": 0.11, "in_the_perfect_film_in_r²SCAN": {"C_Q_MHz": 22.5, "η": 0.31}, "C_Q_MHz": {"r²SCAN": -14.1, "LAK": -15.8, "HSE06": -14.7}, "η": {"r²SCAN": 0.54, "LAK": 0.5, "HSE06": 0.53}}, {"nucleus": "¹¹⁵In of atom 11", "is": "a metal with a share of the trapped electrons", "neighbours": "O at 2.18, 2.19, 2.23 and 2.24 Å; nearest metal Ga at 2.69 Å", "from_the_defect_Å": 3.87, "in_the_perfect_film": "O at 2.06, 2.10, 2.13, 2.13 and 2.62 Å; nearest metal In at 3.20 Å", "moved_from_there_Å": 1.08, "s_electrons_gained_in_r²SCAN": 0.08, "in_the_perfect_film_in_r²SCAN": {"C_Q_MHz": 520, "η": 0.24}, "C_Q_MHz": {"r²SCAN": -162, "LAK": -171, "HSE06": -175}, "η": {"r²SCAN": 0.87, "LAK": 0.78, "HSE06": 0.83}}], "other_atoms_within_4_Å": {"columns": "the atom (and its neighbours), its distance from the defect in Å, C_Q in MHz in the perfect film in r²SCAN, the same here in r²SCAN, LAK and HSE06, and η here in r²SCAN", "rows": ["Zn 69 (3 O and 1 H, was 4 O) 1.66 24.0 18.9 19.3 19.2 0.49", "Ga 36 (4 O, was 5 O) 2.14 -12.1 47.4 47.8 48.6 0.28", "O 170 (In2Ga, was In2Ga2) 2.18 -3.80 -3.78 -3.56 -3.94 0.95", "In 14 (5 O, was 6 O) 2.45 311 -346 -346 -363 0.77", "O 123 (In3Zn) 2.75 -0.91 -1.29 -1.21 -1.28 0.84", "O 122 (In2Ga) 2.79 5.64 5.96 5.56 6.15 0.50", "O 117 (InGaZn) 2.92 4.29 4.38 4.05 4.58 0.32", "O 109 (InGa3) 3.00 3.01 2.95 2.86 3.00 0.55", "O 97 (In2GaZn, was InGaZn) 3.01 -3.61 3.59 3.32 3.75 0.92", "O 113 (InZn2) 3.02 4.60 3.04 2.96 3.11 0.39", "O 128 (InGa2Zn) 3.05 2.62 4.37 4.13 4.50 0.25", "O 164 (In2Ga) 3.22 5.84 5.63 5.26 5.86 0.62", "O 95 (In2Zn2) 3.31 1.37 -1.66 -1.63 -1.67 0.66", "In 21 (6 O) 3.36 197 173 170 183 0.71", "O 152 (In2Ga2) 3.38 2.19 2.22 2.12 2.31 0.95", "O 104 (In2Ga2) 3.54 3.01 3.03 2.93 3.03 0.49", "Ga 30 (4 O, was 5 O) 3.79 -5.8 -6.2 -6.1 -6.2 0.64", "In 8 (6 O) 3.92 187 -286 -282 -301 0.90", "O 167 (InGa2) 3.96 4.79 5.51 5.22 5.69 0.20"]}, "run_times": ["r²SCAN ground state, with core levels and field gradients, in VASP, 2 runs (174 atoms): 749 to 784 s each on 16 vCPUs (AMD EPYC, Intel Xeon).", "LAK ground state, with core levels and field gradients, in VASP (174 atoms): 924 s on 16 vCPUs (Intel Xeon).", "HSE06 ground state, with core levels and field gradients, in VASP (174 atoms): 3,464 s on 16 vCPUs (AMD EPYC)."]}